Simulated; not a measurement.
{"material": "amorphous Ga₀.₉Sr₀.₁O₁.₄₅ on 4H-SiC", "family": "amorphous insulators on GaN and silicon carbide", "design": {"channel": "4H-SiC", "host": "Ga", "guest": "Sr", "share": 0.1, "nitrogen": 0}, "what": "band alignment of amorphous Ga₀.₉Sr₀.₁O₁.₄₅ on 4H-SiC(0001)", "method": "The line-up is the mean of 10 stacks in r²SCAN, and the insulator's edges are the median of 6 vibrating cells in dielectric-dependent PBE0. All were quenched with the learned potential PET-MAD. The channel's edges are HSE06's, with spin–orbit coupling. The code is our DFT code, but for the channel's lattice and spin–orbit shift and the permittivity, which are VASP's. The interfaces are abrupt, with no interlayer. A stack has a gap if r²SCAN gives it over 0.3 eV at its one k-point. The others are averaged in, and the barriers are unsound if they are the majority. The optical permittivity is from r²SCAN in VASP.", "check_against_measurements": {"summary": "Barriers for holes were compared with 18 photoemission values from three groups, mostly of simple oxides on GaN. A change of insulator within one group's values was 0.63 eV off, against 1.03 eV for predicting no change, but among the metal oxides alone it was hardly better than predicting no change. Barriers for electrons failed the same check (1.6 eV off, no better than no change), and oxynitrides, the interface's own dipole and the other properties are unchecked.", "properties": {"barrier for holes": {"bar": "missed, with an error in a change of 0.63 eV, where 0.5 was allowed and predicting no change gives 1.03", "least_change_taken_as_resolved": "0.65 eV"}}, "failed": {"barrier for electrons": "an error in a change of 1.63 eV, against a bar of 0.50 and 1.60 for predicting no change"}}, "known_limit": "Against 12 measured cases on GaN and SiC, ten of this method's conduction edges were within about 0.8 eV, as often high as low. MgO's was about 3 eV too low, and that of an oxide of Al and Ti 1.5 eV too high. So a change in the barrier for electrons between insulators was no better than predicting none.", "caveats": ["By our own rule, a cell is partly crystallised if its cations' strongest Bragg peak is over half a perfect crystal's. Glassy ones have 0.15 to 0.4 of it, and some lie between.", "The hybrid's gaps of these glasses can miss those of real films by about 2 eV either way. Silica's is 9.9 eV against a measured 8.9 (Afanas'ev and Stesmans, 2000), and MgO's barriers on GaN are 2.3 eV for holes and 0.1 for electrons, against a measured 1.2 and 2.8 (Supardan and colleagues, 2019)."], "percent_of_stacks_with_a_gap": 100.0, "channel_gap_ev": 3.137, "values": {"electron_barrier_ev": -0.902, "hole_barrier_ev": 2.651, "insulator_gap_ev": 4.886, "density_g_cm3": 4.757, "optical_permittivity": 3.257}, "standard_errors_of_sampling": {"electron_barrier_ev": 0.116, "hole_barrier_ev": 0.111, "insulator_gap_ev": 0.078, "density_g_cm3": 0.074, "optical_permittivity": 0.048}, "partly_crystallised_but_counted_with_the_rest": {"stacks": "0 of 10", "cells_of_the_glass": "0 of 6"}, "definitions": "The barrier for holes is the channel's valence edge less the insulator's, and that for electrons is the insulator's conduction edge less the channel's. By our own rule, the glass's valence edge passes over one filled level for every 20 anions, which in oxides usually puts it 0.2 to 0.7 eV under the highest, and with nitrogen can put it further. Its conduction edge passes over up to as many empty levels that are spread over fewer than ten atoms.", "run_times": ["r²SCAN and HSE06 on the channel's crystal in our DFT code (8 atoms): 8 s on 16 vCPUs (Intel Xeon).", "melt, quench and vibrations of the glass with PET-MAD, 6 runs (120 atoms): 3,302 to 3,759 s each on 4 vCPUs (AMD EPYC).", "r²SCAN relaxation of the glass in our DFT code, 6 runs (120 atoms): 122 to 417 s each on 16 vCPUs (AMD EPYC, Intel Xeon).", "levels of the glass in our DFT code, once with HSE06 and twice with dielectric-dependent PBE0, 6 runs (120 atoms): 398 to 7,417 s each on 16 vCPUs (AMD EPYC, Intel Xeon).", "melt and quench of the insulator on the channel with PET-MAD, 10 runs (295 atoms): 1,034 to 2,156 s each on 16 vCPUs (AMD EPYC, Intel Xeon).", "r²SCAN relaxation of the stack in our DFT code, 10 runs (391 atoms): 227 to 566 s each on 16 vCPUs (AMD EPYC, Intel Xeon)."]}